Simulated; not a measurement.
{"formula": "SrAgSF", "space_group": "P4/nmm", "property": "band gap", "method": {"name": "HSE06, without phonons or spin–orbit coupling, but for the values that name the coupling", "program": "dft", "known_error": "In our tests on 80 compounds of Cu or Ag, HSE06 missed the measured gap by 0.35 eV on average, and was usually too narrow."}, "values": {"band_gap_eV": 2.32, "gap_type": "direct", "valence_top_at": "Γ", "conduction_bottom_at": "Γ", "least_direct_gap_eV": 2.32, "band_gap_with_spin_orbit_eV": 2.31}, "structure": {"origin_choice": 2, "cell": {"a": 4.065, "c": 9.12}, "sites": [["Ag", "2a", 0.75, 0.25, 0], ["Sr", "2c", 0.25, 0.25, 0.345], ["S", "2c", 0.25, 0.25, 0.8066], ["F", "2b", 0.75, 0.25, 0.5]], "relaxed_in": "r²SCAN", "starting_structure": "a calculated one from the Materials Project"}, "ground_state": {"method": "r²SCAN", "program": "dft", "energy_above_hull_meV_per_atom": 0, "band_gap_eV": 1.7, "magnetic_order": "none"}, "notes_on_the_results": {"notes": ["The gap with spin–orbit coupling is HSE06's, less the 0.01 eV that the coupling takes from the gap in r²SCAN on this structure."]}, "run_times": {"this_property": ["HSE06 single point (8 atoms, 64 k-points): 15 s on 16 vCPUs (AMD EPYC).", "r²SCAN+SOC single point with band energies (8 atoms, 64 k-points, with a search for the band edges): 47 s on 16 vCPUs (AMD EPYC).", "Together these used 17 vCPU-minutes.", "Of these, the runs added for a study of the band edges with spin–orbit coupling used 13 vCPU-minutes."]}}